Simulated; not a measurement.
{"formula": "SrCa4Pt2", "space_group": "P2_1/m", "property": "electric field gradients and quadrupole couplings", "method": {"name": "r²SCAN", "program": "dft", "known_error": "These runs use's own PAW data, which differ from the ground state's."}, "notes": ["The gradients are for atoms at rest. Vzz is the tensor's principal value of largest size. A coupling is the size of eQVzz/h, for the isotope's tabulated quadrupole moment Q (Stone, IAEA, INDC(NDS)-0833, 2021). A site's number counts its element's sites in the structure's order.", "Spin–orbit coupling is left out, which can move the gradients at and beside Pt. In our tests it moved some heavy elements' by next to nothing, and Bi's in Bi₂Se₃ by over half."], "caution": "Some of these results are doubtful; see the notes after them.", "values": {"sites": {"Sr": {"Vzz_1e21_V_per_m2": 3.58, "asymmetry": 0.76, "isotope": "87Sr", "quadrupole_coupling_size_MHz": 26.4, "highest_NQR_line_MHz": 4.18}, "Ca1": {"Vzz_1e21_V_per_m2": 1.3, "asymmetry": 0.41, "isotope": "43Ca", "quadrupole_coupling_size_MHz": 1.29, "highest_NQR_line_MHz": 0.271}, "Ca2": {"Vzz_1e21_V_per_m2": -2.61, "asymmetry": 0.24, "isotope": "43Ca", "quadrupole_coupling_size_MHz": 2.57, "highest_NQR_line_MHz": 0.548}, "Ca3": {"Vzz_1e21_V_per_m2": -2.26, "asymmetry": 0.57, "isotope": "43Ca", "quadrupole_coupling_size_MHz": 2.23, "highest_NQR_line_MHz": 0.462}, "Pt1": {"Vzz_1e21_V_per_m2": -13.4, "asymmetry": 0.78, "Vzz_axis": "along b"}, "Pt2": {"Vzz_1e21_V_per_m2": 11.1, "asymmetry": 0.63, "Vzz_axis": "at 19° to its shortest bond (to Ca)"}}}, "structure": {"cell": {"a": 7.923, "b": 6.613, "c": 8.83, "beta": 113.91}, "sites": [["Sr", "2e", 0.0069, 0.25, 0.3324], ["Ca", "2e", 0.3265, 0.25, 0.7746], ["Ca", "2e", 0.6319, 0.25, 0.4833], ["Ca", "4f", 0.2486, 0, 0.0743], ["Pt", "2e", 0.5915, 0.25, 0.1317], ["Pt", "2e", 0.9737, 0.25, 0.7953]], "relaxed_in": "r²SCAN", "starting_structure": "a calculated one from the Alexandria database"}, "ground_state": {"method": "r²SCAN", "program": "dft", "energy_above_hull_meV_per_atom": 64, "magnetic_order": "none"}, "notes_on_the_results": {"notes": ["By Löwdin's projections in the DFT code, Pt1's d orbitals hold 9.22 electrons, and dxy + dx²−y² − (dxz + dyz)/2 − dz² is −0.04, with z along the axis of Vzz; Pt2's d orbitals hold 9.21 electrons, and dxy + dx²−y² − (dxz + dyz)/2 − dz² is +0.02, with z along the axis of Vzz. These counts move charge from anions to cations, so they compare only between sites with like neighbours, and to about 0.03 electron. A positive imbalance makes Vzz more positive, but uneven p orbitals, which aren't counted, often outweigh it.", "The gradient at Pt1 and Pt2 is what is left of large parts that cancel.", "At Sr, Ca1, Ca2 and Ca3, a coarser mesh of k-points may change the gradient by up to a quarter, or by 0.04 × 10²¹ V/m² where it is small.", "We haven't compared a gradient at Pt1 and Pt2 with measurement, so the known error doesn't cover it."]}, "run_times": {"this_property": ["r²SCAN single point with electric field gradients (14 atoms, 420 k-points): 4.6 min on 4 vCPUs (Intel Xeon).", "r²SCAN single point with electric field gradients on a coarser k-mesh as a check (14 atoms, 216 k-points): 1.8 min on 4 vCPUs (Intel Xeon).", "r²SCAN single point (14 atoms, 216 k-points): 31 s on 16 vCPUs (Intel Xeon).", "Together these used 34 vCPU-minutes."]}}